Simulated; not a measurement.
{"formula": "Be2SnGeP4", "space_group": "I-4", "property": "effective masses", "method": {"name": "r²SCAN without spin–orbit coupling or phonons, as the bare bands' conductivity masses, averaged over each edge's carriers at 300 K", "program": "The DFT code and BoltzTraP2 26.3.1", "known_error": "In our tests against HSE06 with spin–orbit coupling, r²SCAN's mean masses were 8% off for the electrons of 12 semiconductors and 13% off for the holes of nine, which were mostly too light."}, "notes": ["A carrier's mass is the harmonic mean over directions.", "The distance to the next band is the least at one k-point, among the states within 0.1 eV of the edge.", "Spin–orbit coupling on its heavy atoms can change the masses markedly.", "Spin–orbit coupling splits a degenerate valence top, and can make the holes' density-of-states mass lighter.", "Coordinates of k are in the reciprocal axes of the conventional cell.", "The remaining notes are on the crystal's structure and ground state.", "The gap in r²SCAN is typically 20 to 30% too narrow, by our tests."], "values": {"electron_mass_mₑ": 0.41, "electron_masses_by_direction_mₑ": {"in the ab plane": 0.31, "along c": 1.1}, "electron_density_of_states_mass_mₑ": 0.68, "effective_density_of_conduction_states_at_300_K_per_cm3": 1.4e+19, "conduction_bottom_at": "near k = (0, 0, 0.8)", "distance_to_the_next_conduction_band_eV": 0.01, "hole_mass_mₑ": 0.35, "hole_masses_by_direction_mₑ": {"in the ab plane": 0.32, "along c": 0.4}, "hole_density_of_states_mass_mₑ": 0.84, "effective_density_of_valence_states_at_300_K_per_cm3": 1.9e+19, "valence_top_at": "Γ", "distance_to_the_next_valence_band_eV": 0.0}, "structure": {"cell": {"a": 5.297, "c": 10.645}, "sites": [["Be", "2a", 0, 0, 0], ["Be", "2c", 0, 0.5, 0.25], ["Sn", "2b", 0, 0, 0.5], ["Ge", "2d", 0, 0.5, 0.75], ["P", "8g", 0.2121, 0.2351, 0.1302]], "relaxed_in": "r²SCAN", "starting_structure": "a calculated one from the Open Quantum Materials Database"}, "ground_state": {"method": "r²SCAN", "program": "dft", "energy_above_hull_meV_per_atom": 14, "magnetic_order": "none"}, "notes_on_the_results": {"notes": ["Two bands meet at the valence top."]}, "run_times": {"this_property": ["r²SCAN single point with band energies, 3 runs (8 atoms, 75 k-points): from 4 s (bands at 1 k-point) to 13 s (bands at 139 k-points) on 4 vCPUs (AMD EPYC), summing to 27 s.", "r²SCAN single point with band energies, 4 runs (8 atoms, 75 k-points): from 8 s (bands at 258 k-points) to 15 s (bands at 320 k-points) on 16 vCPUs, summing to 43 s.", "BoltzTraP2, band interpolation and Boltzmann transport (8 atoms, 7 bands, 696 irreducible k-points): 34 s on 4 vCPUs (AMD EPYC).", "Together these used 16 vCPU-minutes."]}}